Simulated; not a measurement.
{"formula": "Ag2GeSbS4", "space_group": "Pmn2_1", "property": "Mössbauer parameters", "of": {"nucleus": "121Sb"}, "method": {"name": "r²SCAN", "program": "dft", "known_error": "In our tests its isomer shifts missed 16 measured ones by 0.5 mm/s on average, and its quadrupole couplings missed 83 measured ones of various elements, three of them Sb's, by 10% in the median."}, "notes": ["The parameters are for atoms at rest. Velocities are for the γ ray of 37.13 keV. The coupling is eQVzz, for the ground level's tabulated quadrupole moment Q of −543 mb (Stone, IAEA, INDC(NDS)-0833, 2021).", "The isomer shift is against InSb, from the density at the nucleus by a straight line that is fitted to the measured shifts of 16 sites. In our tests that line put InSb itself at +0.47 mm/s, and not at zero. How well it ranks similar crystals hasn't been tested.", "Spin–orbit coupling is left out, which can move the gradients at and beside Sb. In our tests it moved some heavy elements' by next to nothing, and Bi's in Bi₂Se₃ by over half."], "caution": "The crystal's structure or ground state is in some doubt; see the notes after the results.", "values": {"sites": {"Sb": {"isomer_shift_mm_per_s": -5.88, "quadrupole_coupling_mm_per_s": 18.96, "Vzz_1e21_V_per_m2": -43.2, "asymmetry": 0.43, "Vzz_axis": "at 82° to its shortest bond (to S)"}}}, "structure": {"cell": {"a": 8.938, "b": 6.484, "c": 6.566}, "sites": [["Ag", "4b", 0.2372, 0.1519, 0], ["Ge", "2a", 0, 0.3597, 0.5165], ["Sb", "2a", 0, 0.6922, 0.9718], ["S", "2a", 0, 0.3211, 0.8649], ["S", "2a", 0, 0.6953, 0.4637], ["S", "4b", 0.209, 0.2172, 0.391]], "relaxed_in": "r²SCAN", "starting_structure": "a calculated one from the Alexandria database"}, "ground_state": {"method": "r²SCAN", "program": "dft", "energy_above_hull_meV_per_atom": 118, "magnetic_order": "none"}, "notes_on_the_results": {"notes": ["By Löwdin's projections, Sb's valence shell holds 1.90 s and 2.61 p electrons, of which the p orbital along the axis of Vzz holds 1.17 electrons, and the two across it 0.72 each on average. These counts move charge from anions to cations, so they compare only between sites with like neighbours, and to about 0.03 electron. In our tests such counts followed large changes of a gradient, but not always those of about 10%. In a few test crystals an s electron was worth about −19 mm/s of shift, and a p electron +1.", "The remaining notes are on the crystal's structure and ground state.", "The crystal's relaxation moved far from the starting structure.", "Started from a learned potential's guess instead, DFT relaxes the crystal into another form, with space group Pmn2_1 and 22.67 Å³ per atom, which is 26 meV per atom lower, and which the energy above the hull doesn't count."]}, "run_times": {"this_property": ["r²SCAN single point with electric field gradients, 2 runs (16 atoms): 27 s (240 k-points) and 38 s (490 k-points) on 16 vCPUs (AMD EPYC).", "r²SCAN single point (16 atoms, 240 k-points): 28 s on 16 vCPUs (AMD EPYC).", "Together these used 25 vCPU-minutes."]}}